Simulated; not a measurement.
{"subject": "Diffusion of one Cr adatom on Nb(110)", "series": ["Adatoms on Nb(110), in which the adatom changes", "Cr adatoms on metals' bcc (110) faces, in which the substrate's metal changes"], "substrate": "The cell has Nb₆₄ and one adatom, in 11.41 × 11.41 Å at 109°, and is 22.5 Å high. It was cut from the bcc crystal (a = 3.294 Å in r²SCAN+rVV10), with close-packed rows along x, and its lowest 32 atoms are held. The clean slab was relaxed in each semilocal method, also from one random shake, which found nothing lower by over 0.02 eV. No other reconstruction was tried, whatever the real face does.", "method": {"r²SCAN+rVV10": "Plane-wave PAW in the DFT code, with a cutoff of 510 eV (the middle of a smooth one), 3 × 3 k-points centred on Γ, Gaussian smearing of 0.15 eV extrapolated to zero, and a dipole correction. Spin is collinear, with a free moment. Each site and saddle is converged to 0.03 eV/Å on DFT's own forces, and each saddle's DFT curvature along its path is negative or nearly zero, unless a doubt says otherwise. Forces had an SCF tolerance of 1e-6 eV an atom, which is looser than the default. Each energy had the default, and the program's search for lower electronic states.", "PBEsol": "Converged in the same way at its own lattice constant (-0.7%), with a cutoff of 420 eV. Its points began at r²SCAN+rVV10's, and it had no search of its own for other sites or paths.", "RPBE": "Converged in the same way at its own lattice constant (+1.1%), with a cutoff of 420 eV. Its points began at r²SCAN+rVV10's, and it had no search of its own for other sites or paths.", "search": "The learned potential PET-OMat-S v1.0.0, corrected to this case's 19 r²SCAN+rVV10 points, proposed the structures. From 6 unlike places it found 1 site and traced 2 paths between sites, and 6 exchanges with one surface atom, of which DFT followed the lowest if it came within about 0.6 eV of the hops. Every energy here is DFT's, but which sites a saddle joins, and the stability of each point in other directions, rest on that corrected potential. An exchange that DFT didn't follow can still end far below the adatom's lowest site.", "left_out": "The energies have no zero-point or thermal part, and no spin–orbit coupling. The cell is neutral, and the surface has no defects but those named."}, "known_errors": ["Against 87 measured barriers on flat faces, mostly of metals, r²SCAN+rVV10's median error is 26% (0.08 eV), more often too high than too low, which misses our mark of 20%. Between cases that share an adatom or a substrate and differ by over 0.1 eV, it has the right order in 169 of 186 pairs, with a mean error of 47% of the mean difference. The measurements have errors too, and those of different laboratories sometimes differ severalfold. On the 67 that all three have, the median errors are 25% in r²SCAN+rVV10, 26% in PBEsol and 19% in RPBE.", "Against 26 measured adsorption energies of metal atoms, nearly all on metals, r²SCAN+rVV10's median error is 26% (0.53 eV; always guessing the measured median gives 15%), and it binds too strongly in 21. That misses our mark of 10%.", "A harder search from other starts, begun on another potential, was made for 24 random cases of this sort. It changed none of 31 barriers by over 0.03 eV, and 2 more had a value in only one of the searches. Rearranged structures are only met by chance, and it met one over 0.1 eV below the usual search's lowest in 1 of those cases. In one its lowest site was 1.6 eV (20%) higher.", "In 15 random cases on flat metals, two more layers with a finer k-mesh and more vacuum changed barriers by a mean of 0.01 eV (2% of their mean size) and at most 0.03 eV, and adsorption energies by a mean of 0.04 eV (1% or less of their mean size) and at most 0.14 eV. In 1 case the larger cell gave no barrier. In one more the two cells' lowest sites were unlike structures, 2.8 eV apart.", "In 11 random cases on flat metals, a wider cell changed barriers by a mean of 0.01 eV (3% of their mean size) and at most 0.07 eV, and adsorption energies by a mean of 0.04 eV (1% of their mean size) and at most 0.11 eV. In one more the two cells' lowest sites were unlike structures, 1.1 eV apart."], "meanings": "An adsorption energy is from the clean slab and the free atom, and is negative where the atom binds. A barrier for hopping is the highest saddle on the lowest route that was found from the adatom's lowest site to a copy of it, less that site's energy. A structure counts as rearranged, and not as a site, if an atom of the slab has left its place, or if the adatom lies over 2 Å below where it would touch the slab from above (by covalent radii).", "energies_eV": {"barrier for hopping, in the easiest direction": {"r²SCAN+rVV10": 0.2, "PBEsol": 0.268, "RPBE": 0.219}, "adsorption energy": {"r²SCAN+rVV10": -2.867, "PBEsol": -3.146, "RPBE": -2.516}}, "agreement_between_methods": ["The barrier for hopping spans 0.068 eV among these 3 methods, or 30% of their mean size.", "The adsorption energy spans 0.630 eV among these 3 methods, or 22% of their mean size.", "They agree on the sign of each energy that more than one of them gives."], "rates_per_second": {"about": "At 25, 100, 250 and 400 °C, for crossing one copy of that saddle from the site that its barrier counts from, by transition-state theory with no tunnelling or recrossing. Every method takes r²SCAN+rVV10's prefactors, which treat the adatom alone, on a held slab, as a quantum harmonic oscillator. The prefactors haven't been checked against measurements, and an error of 0.1 eV in a barrier changes a rate 49-fold at 25 °C and 5.6-fold at 400 °C.", "hopping, in the easiest direction": {"prefactor": "1.7e12, 1.7e12, 1.7e12, 1.7e12 (from vibrations of 1.5, 2.9 and 4.6 THz at the site, and 2.5 and 4.6 THz across the saddle)", "r²SCAN+rVV10": "7.1e8, 3.4e9, 2.0e10, 5.4e10", "PBEsol": "5.1e7, 4.1e8, 4.5e9, 1.7e10", "RPBE": "3.4e8, 1.9e9, 1.3e10, 3.9e10", "fastest_over_slowest": "14, 8.3, 4.5, 3.2"}}, "routes_in_r²SCAN+rVV10": {"barrier for hopping, in the easiest direction": "Routes of this height span the whole plane. On the corrected potential one of them has 1 move, of 2.9 Å, and advances by (2.9, 0.0) Å."}, "sites_and_saddles_in_r²SCAN+rVV10": {"lowest site": {"place": "a long bridge (the lattice's own site)", "nearest_neighbours_A": "2 Nb at 2.68, 2 Nb at 3.09", "height_over_the_clean_slab's_outermost_atom_A": 2.07, "most_displaced_atom_of_the_slab": "Nb, by 0.05 Å", "adatom's_Bader_charge_e": 0.0, "adatom's_Hirshfeld_moment_muB": 4.14, "cell's_moment_muB": 3.4, "change_in_the_work_function_eV": -0.42, "atoms_around_the_adatom_A": "Cr 0.00 0.00 0.00; Nb -0.97 -1.36 -2.09; Nb 0.96 1.37 -2.09; Nb 1.90 -1.34 -2.03; Nb -1.91 1.35 -2.03; Nb 0.00 0.00 -4.31"}, "saddle of the hop": {"energy_over_the_lowest_site_eV": 0.2, "place": "a short bridge", "nearest_neighbours_A": "2 Nb at 2.66", "height_over_the_clean_slab's_outermost_atom_A": 2.14, "most_displaced_atom_of_the_slab": "Nb, by 0.10 Å", "adatom's_Bader_charge_e": 0.03, "adatom's_Hirshfeld_moment_muB": 4.29, "cell's_moment_muB": 3.26, "change_in_the_work_function_eV": -0.43, "adatom's_rough_share_of_the_motion_along_the_path": 0.97, "atoms_around_the_adatom_A": "Cr 0.00 0.00 0.00; Nb -0.52 1.41 -2.20; Nb 0.54 -1.40 -2.20; Nb -2.31 -1.30 -2.06; Nb 2.33 1.31 -2.06; Nb -3.34 1.36 -2.11; Nb 3.36 -1.36 -2.11"}}, "clean_surface": {"work_function_eV": {"r²SCAN+rVV10": 4.67, "PBEsol": 4.6, "RPBE": 4.35}, "top_layer's_d_band_centre_from_the_Fermi_level_eV": {"r²SCAN+rVV10": {"Nb": 0.98}}}, "free_atom": {"moment_muB": {"r²SCAN+rVV10": 6.0, "PBEsol": 6.0, "RPBE": 6.0}}, "run_times": ["r²SCAN+rVV10 relaxation of a bulk metal in the DFT code (1 atoms): 10 s on 8 vCPUs (AMD EPYC).", "r²SCAN+rVV10 relaxation of a clean slab (64 atoms): 424 s on 16 vCPUs (AMD EPYC).", "search for sites and paths on the learned potential PET-OMat-S v1.0.0 (65 atoms): 217 s on 8 vCPUs (AMD EPYC).", "r²SCAN+rVV10 single points that steer the search in the DFT code, 4 runs (65 atoms): 21 to 29 s each on one H100.", "search for sites and paths on the learned potential PET-OMat-S v1.0.0, corrected to the DFT points so far, 4 runs (65 atoms): 82 to 186 s each on 8 vCPUs (AMD EPYC, Intel Xeon).", "r²SCAN+rVV10 points that settle a minimum, and its search for lower states, in the DFT code, 2 runs (65 atoms): 53 to 64 s each on one H100.", "r²SCAN+rVV10 points that settle a saddle, and its search for lower states, in the DFT code (65 atoms): 84 s on one H100.", "r²SCAN+rVV10 single point of a clean slab, with the search for lower states, in the DFT code (64 atoms): 826 s on 16 vCPUs (Intel Xeon 6975P-C).", "r²SCAN+rVV10 states of a free atom in the DFT code (1 atoms): 31 s on 8 vCPUs (AMD EPYC).", "r²SCAN+rVV10 single points for the adatom's vibrations in the DFT code, 2 runs (65 atoms): 49 to 58 s each on one H100.", "PBEsol relaxation of a bulk metal in the DFT code (1 atoms): 8 s on 8 vCPUs (AMD EPYC).", "PBEsol relaxation of a clean slab, 2 runs (64 atoms): 22 to 318 s each on 16 vCPUs (AMD EPYC).", "PBEsol single point of a clean slab, with the search for lower states, in the DFT code (64 atoms): 333 s on 16 vCPUs (AMD EPYC).", "PBEsol states of a free atom in the DFT code (1 atoms): 10 s on 8 vCPUs (AMD EPYC).", "PBEsol points that settle a saddle, and its search for lower states, in the DFT code (65 atoms): 40 s on one H100.", "PBEsol points that settle a minimum, and its search for lower states, in the DFT code (65 atoms): 51 s on one H100.", "RPBE relaxation of a bulk metal in the DFT code (1 atoms): 8 s on 8 vCPUs (AMD EPYC).", "RPBE relaxation of a clean slab, 2 runs (64 atoms): 37 to 348 s each on 16 vCPUs (AMD EPYC).", "RPBE single point of a clean slab, with the search for lower states, in the DFT code (64 atoms): 356 s on 16 vCPUs (AMD EPYC).", "RPBE states of a free atom in the DFT code (1 atoms): 10 s on 8 vCPUs (AMD EPYC).", "RPBE points that settle a saddle, and its search for lower states, in the DFT code (65 atoms): 43 s on one H100.", "RPBE points that settle a minimum, and its search for lower states, in the DFT code (65 atoms): 54 s on one H100."]}